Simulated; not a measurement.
{"formula": "Ag2ZnAl3", "space_group": "P4/mmm", "property": "plasma frequency and Fermi velocity", "method": {"name": "r²SCAN", "program": "The DFT code and BoltzTraP2 26.3.1", "known_error": "In our tests on 28 metals, its plasma frequencies missed the measured ones by 13% in the median and were mostly too high, most of all in the magnets Fe and FeSn, at 1.7 and 2.6 times the measured."}, "notes": ["BoltzTraP2 interpolated the bands from 1296 irreducible k-points. The sums over the Fermi surface are at 300 K, without spin–orbit coupling. The plasma frequency is Drude's, unscreened. All electrons are taken to have one mean free path λ, which isn't calculated. Correlations that make electrons heavier are left out."], "structure": {"cell": {"a": 2.844, "c": 11.998}, "sites": [["Ag", "2g", 0, 0, 0.3336], ["Zn", "1a", 0, 0, 0], ["Al", "1d", 0.5, 0.5, 0.5], ["Al", "2h", 0.5, 0.5, 0.1631]], "relaxed_in": "r²SCAN", "starting_structure": "a calculated one from the Alexandria database"}, "values": {"plasma_frequency_eV": 8.2, "rms_fermi_velocity_1e5_m_per_s": 11.8, "resistivity_times_mean_free_path_1e-16_ohm_m2": 9.0, "lowest_plasma_frequency_eV": 7.43, "highest_plasma_frequency_eV": 8.56, "resistivity_times_mean_free_path_along_best_axis_1e-16_ohm_m2": 8.37, "resistivity_times_mean_free_path_along_worst_axis_1e-16_ohm_m2": 10.6}, "ground_state": {"method": "r²SCAN", "program": "dft", "energy_above_hull_meV_per_atom": 72, "magnetic_order": "none"}, "notes_on_the_results": {"notes": ["The plasma frequency is 8.56 eV in the ab plane and 7.43 along c, with a root mean square of 8.20. On their own k-mesh, these sums have 0.30 states per eV and atom at the Fermi level.", "The resistivity times λ is 8.37 × 10⁻¹⁶ Ω m² in the ab plane and 10.6 along c, with a harmonic mean of 9.00."]}, "run_times": {"this_property": ["r²SCAN single point with band energies, 5 runs (6 atoms, 484 k-points): from 7 s (bands at 90 k-points) to 28 s (bands at 320 k-points) on 4 vCPUs (Intel Xeon), summing to 91 s.", "r²SCAN single point with band energies, 2 runs (6 atoms, 484 k-points): 7 s (bands at 507 k-points) and 8 s (bands at 1,296 k-points) on 16 vCPUs.", "BoltzTraP2, band interpolation and Boltzmann transport, 4 runs (6 atoms, 7 bands): from 10 s (90 irreducible k-points) to 20 s (1,296 irreducible k-points) on 4 vCPUs (AMD EPYC), summing to 60 s.", "Together these used 14 vCPU-minutes."]}}